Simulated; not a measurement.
{"formula": "Nb3Sb2Te5", "space_group": "I-43m", "property": "point defect", "of": {"defect": "As on Te's site", "site": ["Te", "8c", 0.3368, 0.3368, 0.3368]}, "method": {"name": "r²SCAN supercell at one k-point, searched from several starting structures in PBEsol, corrected for its size, and set against HSE06's band edges", "program": "VASP 6.6.1, with our DFT code for the band edges and the permittivity, and pydefect 0.10.1 for the correction", "known_error": "Twenty-four acceptors' levels were 0.26 eV from measured ones on average, and mostly too deep; formation energies were 0.5 eV off for Schottky and Frenkel pairs, nearly all in halides, and a like calculation of neutral oxygen vacancies was 0.8 eV off."}, "notes": ["Charges from +1 to −1 were calculated, in a supercell of 60 atoms whose images lie 9.9 Å apart. There, at one mean-value k-point, away from Γ, VASP relaxed seven defect structures with PBEsol, and then, with r²SCAN, the best at each charge that the defect held. A relaxation stops, often at its first step in the second functional, once it is predicted to gain under 4 meV more in the first or 8 meV in the second, and that gain is counted. One that runs out of steps may have up to 50 meV left. The size correction (after Kumagai and Oba) uses a static permittivity of 24. Of two sites it is on the one that is lowest at a charge of −1, by 0.38 eV in PBEsol. Its other charges were started only there, and on another site its levels may differ.", "Only the nearest neighbours are listed, so longer bonds may be left out."], "caution": "Some of these results are doubtful; see the notes after them.", "structure": {"cell": {"a": 9.892}, "sites": [["Nb", "12e", 0.3429, 0, 0], ["Sb", "8c", 0.1659, 0.1659, 0.1659], ["Te", "8c", 0.3368, 0.3368, 0.3368], ["Te", "12d", 0.25, 0.5, 0]], "relaxed_in": "r²SCAN", "starting_structure": "a calculated one from the Materials Project"}, "values": {"host_band_gap_eV": 1.25, "stable_charges": [0, -1], "transition_levels": [{"charges": "0/-1", "above_valence_band_eV": 0.05, "below_conduction_band_eV": 1.2, "kind": "shallow acceptor"}], "formation_energy_with_fermi_level_at_valence_band_top_eV": {"0": 1.19, "-1": 1.25}, "formation_energy_with_fermi_level_in_mid_gap_eV": 0.62, "growth_for_these_energies": {"favours_the_defect": "most", "chemical_potentials_from_elements_at_0_K_eV": {"As": -0.63, "Te": -0.36}, "in_equilibrium_with": ["the phases into which the crystal would decompose, in its place", "elemental Sb", "solid Nb₃SbTe₆ (structure by analogy)", "solid NbAs from the Materials Project"]}}, "ground_state": {"method": "r²SCAN", "program": "our DFT code", "energy_above_hull_meV_per_atom": 6, "magnetic_order": "none"}, "notes_on_the_results": {"notes": ["Aligned by the mean electrostatic potential, HSE06's valence-band top lies 0.21 eV below r²SCAN's, and its conduction-band bottom 0.01 eV below r²SCAN's, whose gap is 1.05 eV with the supercell's settings. These values leave out spin–orbit coupling, which narrows the ground state's gap by 0.08 eV. Unless it is said below, a deep level stays put while those edges move, so its depth changes by that edge's shift.", "The level (0/−1) is shallow: no deeper state of its hole was found by a search that began in PBEsol, and a hydrogen-like model with a calculated band mass of 2.3 free-electron masses binds it by roughly 0.052 eV.", "At a charge of −1, it has 4 Sb at 2.80 to 3.17 Å and 3 Nb at 2.84 Å, where Te had 3 Nb at 2.89 Å and 4 Sb at 2.93 to 3.26 Å.", "These energies put the crystal 6 meV per atom above its competing phases of other formulas, which is within the functional's error, so it is taken as level with them, which narrows the chemical potentials' range or fixes them.", "With the Fermi level at the valence-band top, the formation energy is 1.26 eV at a charge of +1. By these runs that charge is never stable, and in a larger cell the defect may not keep it.", "The remaining notes are on the crystal's structure and ground state.", "Without spin–orbit coupling, a narrow gap in r²SCAN of a compound of Sb, Te, Hg or Tl can be too wide as well as too narrow."]}, "run_times": {"this_property": ["Our DFT code, HSE06 single point with band energies (20 atoms, 32 k-points, bands at 4 k-points): 3.6 min on 16 vCPUs (AMD EPYC).", "Our DFT code, r²SCAN single point with band energies (20 atoms, 4×4×4 k-mesh, bands at 4 k-points): 28 s on 4 vCPUs (AMD EPYC).", "Our DFT code, r²SCAN DFPT Γ-point phonons, permittivity and Born charges with their ground state (20 atoms, 4×4×4 k-mesh, further k-points of its own for the field's response): 3.5 min on 16 vCPUs (AMD EPYC).", "pydefect, finite-size charge corrections, 7 runs: 2 to 3 s each on 4 vCPUs, summing to 17 s.", "Its runs, timed or not, include those on the perfect crystal, and any on an element, but not those behind its hull of competing phases."]}}